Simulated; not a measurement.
{"formula": "Mg2Pt5Si", "space_group": "Pbam", "property": "plasma frequency and Fermi velocity", "method": {"name": "r²SCAN", "program": "The DFT code and BoltzTraP2 26.3.1", "known_error": "In our tests on 28 metals, its plasma frequencies missed the measured ones by 13% in the median and were mostly too high, most of all in the magnets Fe and FeSn, at 1.7 and 2.6 times the measured."}, "notes": ["BoltzTraP2 interpolated the bands from 2699 irreducible k-points. The sums over the Fermi surface are at 300 K, without spin–orbit coupling. The plasma frequency is Drude's, unscreened. All electrons are taken to have one mean free path λ, which isn't calculated. Correlations that make electrons heavier are left out."], "structure": {"cell": {"a": 5.483, "b": 10.651, "c": 4.026}, "sites": [["Mg", "4g", 0.1746, 0.1427, 0], ["Pt", "2b", 0, 0, 0.5], ["Pt", "4g", 0.1873, 0.3985, 0], ["Pt", "4h", 0.0638, 0.736, 0.5], ["Si", "2d", 0, 0.5, 0.5]], "relaxed_in": "r²SCAN", "starting_structure": "a calculated one from the Alexandria database"}, "values": {"plasma_frequency_eV": 2.96, "rms_fermi_velocity_1e5_m_per_s": 6.14, "resistivity_times_mean_free_path_1e-16_ohm_m2": 35.9, "lowest_plasma_frequency_eV": 2.67, "highest_plasma_frequency_eV": 3.33, "resistivity_times_mean_free_path_along_best_axis_1e-16_ohm_m2": 29.4, "resistivity_times_mean_free_path_along_worst_axis_1e-16_ohm_m2": 45.6}, "ground_state": {"method": "r²SCAN", "program": "dft", "energy_above_hull_meV_per_atom": 0, "magnetic_order": "none"}, "notes_on_the_results": {"notes": ["The plasma frequency is 3.33 eV along b, 2.85 along a and 2.67 along c, with a root mean square of 2.96. On their own k-mesh, these sums have 0.13 states per eV and atom at the Fermi level.", "The resistivity times λ is 29.4 × 10⁻¹⁶ Ω m² along b, 36.2 along a and 45.6 along c, with a harmonic mean of 35.9."]}, "run_times": {"this_property": ["r²SCAN single point with band energies, 13 runs (16 atoms, 192 k-points): from 12 s (bands at 64 k-points) to 65 s (bands at 320 k-points) on 16 vCPUs (Intel Xeon), summing to 9.3 min.", "BoltzTraP2, band interpolation and Boltzmann transport, 5 runs (16 atoms): from 3 s (7 bands, 64 irreducible k-points) to 53 s (8 bands, 2,699 irreducible k-points) on 4 vCPUs, summing to 74 s.", "Together these used 2.6 vCPU-hours."]}}